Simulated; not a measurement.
{"formula": "La15Y4Mg", "space_group": "P4/mmm", "property": "orbital make-up of the electronic states", "method": {"name": "r²SCAN, with Löwdin's projections of the states", "program": "our DFT code", "known_error": "In our tests on 61 crystals, our DFT code and VASP agreed within 0.05 eV on a centre and 1 point on a share nine times in ten, but another choice of orbitals often changes a share by 10 to 60% of itself, and typically moves a centre by 0.1 eV, or by 0.3 for an early metal's d and 0.7 for a metal's p."}, "notes": ["Our DFT code projects the states on free atoms' orbitals, made orthogonal by Löwdin's method, and our own script averages over energy, so counts and shares are approximate.", "The remaining notes are on the crystal's structure and ground state.", "r²SCAN can give a metal moments that are too large, or that the real one lacks, and can choose the wrong order."], "structure": {"cell": {"a": 5.293, "c": 26.513}, "sites": [["La", "1a", 0, 0, 0], ["La", "2e", 0, 0.5, 0.5], ["La", "2g", 0, 0, 0.1974], ["La", "2g", 0, 0, 0.399], ["La", "4i", 0, 0.5, 0.0973], ["La", "4i", 0, 0.5, 0.2979], ["Y", "2h", 0.5, 0.5, 0.1972], ["Y", "2h", 0.5, 0.5, 0.3989], ["Mg", "1c", 0.5, 0.5, 0]], "relaxed_in": "r²SCAN", "starting_structure": "a calculated one from the Alexandria database"}, "values": {"filled_shells": null, "shares_at_the_fermi_level_percent": null}, "ground_state": {"method": "r²SCAN", "program": "our DFT code", "energy_above_hull_meV_per_atom": 0, "magnetic_order": "antiferromagnetic"}, "notes_on_the_results": {"notes": ["A run for this analysis departs from the ground state's: the energy differs by over 25 meV per atom and a moment differs by 0.59 μB. So one of the two isn't converged, or they are in different states. For that reason its figures, which follow, don't count as the crystal's values. Filled states per atom, of the shells that this analysis covers, with their centre, and in brackets their mean energies around the 10% and the 90% mark: La 5d, 2.4 electrons at −0.82 eV (−1.78 to −0.18); La 4f, 0.1 electrons at −0.49 eV (−1.28 to −0.08); Y 4d, 1.7 electrons at −0.74 eV (−1.42 to −0.15). Energies are from the Fermi level, and states are counted down to −12 eV, or −17 for La 5d and Y 4d. A shell may have gaps between its marks, and a little weight in a distant band can pull either one far out. The d shells of La and Y are wide enough to take in part of their neighbours' states, so their counts can be too high. The f shell of La is empty in the free atom, so what is counted in it is mixed in from other states, and depends much on the projection.", "A run for this analysis departs from the ground state's: the energy differs by over 25 meV per atom and a moment differs by 0.59 μB. So one of the two isn't converged, or they are in different states. For that reason its figures, which follow, don't count as the crystal's values. States at the Fermi level, per eV and per atom of each element: La 5d 0.739, La 4f 0.070 and Y 4d 0.661. So the states there are 68% La 5d, 6% La 4f, 16% Y 4d and 10% in other orbitals. The d shells of La and Y are wide enough to take in part of their neighbours' states, so their shares can be too high. The f shell of La is empty in the free atom, so its share depends much on the projection. All the states, of both spins, per eV and atom: 0.818 at the Fermi level. Below it they average 1.500 over 0.3 eV and 1.514 over 1.5 eV, and above it 1.421 and 1.722. Averaged over about 0.1 eV, the curve that gives those means has 1.370 at its own Fermi level, so the figures at the Fermi level depend much on how the states are smeared and sampled. Within 1.5 eV of the Fermi level, and averaged over about 0.1 eV, that density is highest (2.18) at +1.05 eV. It is lowest (1.04) at the lower end of that range."]}, "run_times": {"this_property": ["Our DFT code, r²SCAN single point with density of states, 4 runs (40 atoms, 243-point k-mesh for the density of states, spin-polarised): from 13 min (75 k-points) to 30 min (147 k-points) on 16 vCPUs (AMD EPYC), summing to 76 min."]}}